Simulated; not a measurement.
{"formula": "BiScO3", "space_group": "R3c", "property": "electric field gradients and quadrupole couplings", "method": {"name": "r²SCAN", "program": "dft", "known_error": "In our tests on 74 crystals, 83 quadrupole couplings of various elements lay typically 10% from the measured ones, and within 25% four times in five, though small ones can be far off."}, "notes": ["The gradients are for atoms at rest. Vzz is the tensor's principal value of largest size. A coupling is the size of eQVzz/h, for the isotope's tabulated quadrupole moment Q (Stone, IAEA, INDC(NDS)-0833, 2021, and for Bi arXiv:2503.19488). The gradients are calculated with harder PAW data than usual, which can change the gradients at elements other than Bi by about a tenth.", "Spin–orbit coupling is left out, which can move the gradients at and beside Bi. In our tests it moved some heavy elements' by next to nothing, and Bi's in Bi₂Se₃ by over half.", "The remaining notes are on the crystal's structure and ground state.", "With spin–orbit coupling a gap in r²SCAN is usually too narrow, so it needn't be nearer the real one than the gap without."], "structure": {"cell": {"a": 5.756, "c": 14.423}, "sites": [["Bi", "6a", 0, 0, 0], ["Sc", "6a", 0, 0, 0.2148], ["O", "18b", 0.1013, 0.359, 0.2772]], "relaxed_in": "r²SCAN", "starting_structure": "a calculated one from the Materials Project"}, "values": {"sites": {"Bi": {"Vzz_1e21_V_per_m2": -38.3, "asymmetry": 0.0, "Vzz_axis": "along c", "isotope": "209Bi", "quadrupole_coupling_size_MHz": 391, "highest_NQR_line_MHz": 65.1}, "Sc": {"Vzz_1e21_V_per_m2": 2.31, "asymmetry": 0.0, "isotope": "45Sc", "quadrupole_coupling_size_MHz": 12.3, "highest_NQR_line_MHz": 2.63}, "O": {"Vzz_1e21_V_per_m2": 4.82, "asymmetry": 0.21, "isotope": "17O", "quadrupole_coupling_size_MHz": 2.99, "highest_NQR_line_MHz": 0.888}}}, "ground_state": {"method": "r²SCAN", "program": "dft", "energy_above_hull_meV_per_atom": 27, "magnetic_order": "none"}, "notes_on_the_results": {"notes": ["By Löwdin's projections, Bi's p orbital along the axis of Vzz holds 0.62 electrons, and the two across it 0.52 each on average. These counts move charge from anions to cations, so they compare only between sites with like neighbours, and to about 0.03 electron. In our tests an imbalance of under 0.2 electron followed the gradient poorly.", "The remaining notes are on the crystal's structure and ground state.", "Without spin–orbit coupling, a wide gap in r²SCAN of an oxide of Bi is typically within about 10% of the measured edge of absorption."]}, "run_times": {"this_property": ["r²SCAN single point with electric field gradients (10 atoms, 7×7×7 k-mesh, 800 eV cutoff): 21 s on 4 vCPUs (AMD EPYC).", "r²SCAN single point (10 atoms, 7×7×7 k-mesh): 14 s on 4 vCPUs (AMD EPYC).", "Together these used 2.3 vCPU-minutes."]}}